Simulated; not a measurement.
{"formula": "CoRuIr2O8", "space_group": "Cmmm", "property": "magnetic ground state among collinear orders", "method": {"name": "r²SCAN+U (U = 2.3 eV on Co)", "program": "dft", "known_error": "On oxides and halides with a U in our tests, it told rightly whether a magnet has a net moment or is an antiferromagnet in 158 of 184, missed measured ordered moments by 0.3 μB on average, and gave an order to 10 of 11 that really have none. Its competing phases and elements may have used any of our builds. Put on one zero, their energies agreed within 0.13 meV per atom in nine of ten, but about one magnetic run in fifty ended in another state."}, "notes": ["The moments are spins alone, and a site's is that within a sphere whose radius is about 0.4 of its atom's shortest bond. That holds only a third to three quarters of a 4d or 5d ion's spin.", "The values with spin–orbit coupling rest on a further run, with no atom moved and the spins started along c. All the others leave it out.", "The magnetic orders were compared without spin–orbit coupling, which is strong on Ru and Ir, and can change which is lowest."], "caution": "Some of these results are doubtful; see the notes after them.", "values": {"magnetic_order": "antiferromagnetic", "kind_of_order_is_decided_in_this_method": true, "net_moment_μB_per_formula_unit": 0.0, "site_moments_μB": {"Co": [2.41, -2.41], "Ru": [0.83, -0.83], "Ir": [0.45, -0.45, 0.15, -0.15]}, "with_spin_orbit": {"sizes_of_spin_moments_μB": {"Co": 2.43, "Ru": 0.81, "Ir": {"from": 0.13, "to": 0.4}}}, "without_it_on_the_same_k_points": {"sizes_of_spin_moments_μB": {"Co": 2.41, "Ru": 0.83, "Ir": {"from": 0.15, "to": 0.45}}}, "list_of_orders": [{"order": "the ground state's order (spins opposed in none of the Co–Co pairs at 4.49 Å and all at 6.24 Å)", "energy_meV_per_magnetic_atom": -14.5}, {"order": "parallel spins on Co with Ru opposed", "energy_meV_per_magnetic_atom": 0}, {"order": "parallel spins on Co with Ir opposed", "energy_meV_per_magnetic_atom": 25}, {"order": "spins opposed in all of the Co–Co pairs at 4.49 Å and none at 6.24 Å (0.2 μB on Ir)", "energy_meV_per_magnetic_atom": 27}]}, "structure": {"cell": {"a": 6.325, "b": 6.389, "c": 6.233}, "sites": [["Co", "2a", 0, 0, 0], ["Ru", "2d", 0, 0, 0.5], ["Ir", "4l", 0, 0.5, 0.2485], ["O", "4i", 0, 0.3088, 0], ["O", "4j", 0, 0.3076, 0.5], ["O", "8o", 0.1984, 0, 0.2603]], "relaxed_in": "r²SCAN+U (U = 2.3 eV on Co)", "starting_structure": "a calculated one from the Alexandria database"}, "ground_state": {"method": "r²SCAN+U", "program": "dft", "energy_above_hull_meV_per_atom": 0}, "notes_on_the_results": {"notes": ["By their coarse meshes of k-points, the list's energies can be several meV off.", "Spins are opposed in half of the Co–Ru pairs at 3.12 Å and in none of the Co–Co pairs at 4.50 Å. The spins form (001) layers 3.1 Å apart, two up and two down.", "This is the lowest state found from 20 collinear starts. The list's distances and energies, per Co or Ru atom, are from rougher runs with fewer k-points, on the structure relaxed from parallel spins. With the two compared states relaxed and with the full k-points, this state lies 16.6 meV per Co or Ru atom below the state whose large Co spins are parallel. The list leaves out further states, from +44 up.", "The electrons with a U may settle in several states, and this is the lowest that a search found in this cell. A run that starts from free atoms' orbitals, with high parallel spins, ends instead in another metallic state. That lies 7 meV per atom above the lowest state that a search of the orbitals finds, with both on a starting guess that a learned potential had relaxed and DFT hadn't.", "The crystal comes out as a metal with its U, which suits insulators: a U favours moments, and an order of charges or orbitals that would open a gap can be missed.", "Spin–orbit coupling takes the ground state's density of states at the Fermi level from 0.14 to 0.32 per eV per atom."]}}